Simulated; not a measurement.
{"kind": "a ferroelectric domain wall in a random alloy", "material": "Ga₀.₆₈₅Sc₀.₃₁₅N", "phase": "wurtzite (P6₃mc), whose non-polar parent has flat hexagonal layers. That phase is assumed, and needn't be the stable one, nor switch in practice", "condition": "on its own relaxed lattice", "wall": "180° wall on (21-30), an IDB* with a kink every 2½ cells, whose step moves those kinks", "method": "Plane-wave PAW DFT at 0 K, with no applied field and no zero-point energy, in the DFT code, whose builds are named with the runs below. The main method is r²SCAN+rVV10, on whose forces the structures were relaxed. The periodic cell has 216 sites and two walls, and is 29 Å long. It holds one random arrangement (number 1), with the guests spread evenly over the planes, and its lattice is the single domain's, relaxed in the host's shape. The wall's energy is the mean of four walls, from two cells in which the domains have changed places, so that the alloy's local preference for either domain cancels. One wall was then put at four places, 1.1 Å apart, which climbing elastic bands join. The learned potential PET-MAD proposed starts and steps. It relaxed 6 shaken copies of each single domain, 11 of each place of the wall and several starting paths for each band, and DFT tried the lowest. A copy of a single domain in which a row had reversed wasn't counted, though in a rich alloy one can be lower. The values in r²SCAN, PBEsol, LDA and HSE06 are single points on the main method's structures, stretched as each one's lattice of the pure host is, which tend to agree better than separate relaxations would. In a rich alloy the pure host's stretch leaves the other methods under stress. The DFT code's energies are on a shifted 2×2×1 k-mesh, at a cutoff of 540 eV (510 in HSE06). Its search for lower electronic states was on for each of those points, which were closed shells, without spin. Each step reverses only two columns, so its barrier goes by the few cations in those, and no mean is given.", "numerical_checks": "One arrangement in a small cell is only a sample. Along one series of AlScN the wall's energy strayed from a smooth trend by up to about 20%. Barriers hold only for the cell that is named, since in AlN eight lone defects' effects on one changed by 100% of their mean size, on average, in a cell of twice the area.", "series": ["The 180° wall on (21-30), an IDB* with a kink every 2½ cells, whose step moves those kinks, in GaN alloyed with Sc, in arrangement 1, changing the share of its Ga that is replaced", "The 180° wall on (21-30), an IDB* with a kink every 2½ cells, whose step moves those kinks, in GaN with about 31% of its Ga replaced, in arrangement 1, changing the guests"], "lab_check": "No measured barrier or binding energy was found, nor any directly measured wall energy, so those are unchecked. The main method met five of six marks on walls' structure and gap, which were set beforehand. At GaN's (10-10) wall one domain's Ga layers lie 7.5 pm along c from the other's N layers, against a measured 8 ± 1 (7% less), and the wall expands by 4.7 pm, against 0 ± 4, which is the miss (1.7% of the planes' spacing; Labat et al., doi:10.1021/acsnano.5b03857). That plane is lower than (11-20), as is seen. The gap there is unchanged within 0.4%, where luminescence suggests a fall of 0.55% (arXiv:1607.04036). That met its mark only barely, so small changes of a gap shouldn't be trusted. In GaN with 31% Sc, the steps between facing columns are 2% larger for the metals, and 15% smaller for N, than those imaged in a film that its authors modelled at that share (arXiv:2312.08645).", "wall_energy_mJ_per_m2": {"r²SCAN+rVV10": 259, "r²SCAN": 245, "PBEsol": 235, "LDA": 253, "HSE06": 236}, "agreement": "The methods agree on the sign of the wall's energy, and span 9% of the largest value.", "frame": "The wall lies in the xy plane, with the domain A above it and B below, and a step moves it upwards, so that B grows. From the non-polar parent, A's cations are shifted against its anions towards +x, and B's towards −x, and at a 90° wall both towards +z as well. A row is a line of atoms along x.", "steps": [{"band": 1, "cations_in_the_rows_that_reverse": {"Ga": 2, "Sc": 2}, "barrier_upwards_and_downwards_eV": {"r²SCAN+rVV10": [0.469, 0.411], "r²SCAN": [0.477, 0.418], "PBEsol": [0.455, 0.411], "LDA": [0.465, 0.423], "HSE06": [0.495, 0.437]}}, {"band": 2, "cations_in_the_rows_that_reverse": {"Ga": 2, "Sc": 2}, "barrier_upwards_and_downwards_eV": {"r²SCAN+rVV10": [0.294, 0.533], "r²SCAN": [0.302, 0.537], "PBEsol": [0.296, 0.511], "LDA": [0.297, 0.534], "HSE06": [0.319, 0.552]}}, {"band": 3, "cations_in_the_rows_that_reverse": {"Ga": 3, "Sc": 1}, "barrier_upwards_and_downwards_eV": {"r²SCAN+rVV10": [0.749, 0.66], "r²SCAN": [0.74, 0.656], "PBEsol": [0.702, 0.61], "LDA": [0.749, 0.651], "HSE06": [0.733, 0.653]}}], "in_r²SCAN+rVV10": {"lattice_Å": {"a": 3.287, "c": 5.211}, "shift_between_the_domains_as_a_share_of_the_pure_host's": 0.946, "wall's_area_in_the_cell_Å2": 90.6, "pure_host's_wall_energy_mJ_per_m2": 390, "bonds_and_charges": {"about": "An ion's neighbours are the counter-ions within 1.27 times the mean of its three shortest bonds.", "in_a_single_domain": {"Ga": {"ions_by_number_of_neighbours": {"4": 74}, "shortest_mean_longest_bond_Å": [1.915, 1.962, 2.039], "least_and_most_Bader_charge": [1.62, 1.66]}, "N": {"least_and_most_Bader_charge": [-1.81, -1.65]}, "Sc": {"ions_by_number_of_neighbours": {"4": 34}, "shortest_mean_longest_bond_Å": [2.028, 2.073, 2.149], "least_and_most_Bader_charge": [1.88, 1.91]}}, "within_2.9_Å_of_the_walls": {"Ga": {"ions_by_number_of_neighbours": {"4": 33}, "shortest_mean_longest_bond_Å": [1.901, 1.961, 2.064], "least_and_most_Bader_charge": [1.61, 1.67]}, "N": {"least_and_most_Bader_charge": [-1.81, -1.65]}, "Sc": {"ions_by_number_of_neighbours": {"4": 15}, "shortest_mean_longest_bond_Å": [2.015, 2.067, 2.135], "least_and_most_Bader_charge": [1.88, 1.9]}}}}, "gap_on_the_k-mesh,_which_misses_Γ,_in_a_single_domain_and_with_the_walls_eV": {"r²SCAN+rVV10": [3.6, 3.5], "HSE06": [4.41, 4.3]}, "structure_in_r²SCAN+rVV10": {"about": "The atoms within 2.9 Å of the plane where the domains were joined, in Å.", "cell": [[10.422, 0.0, 0.0], [0.0, 8.698, 0.0], [0.016, 3.057, 29.173]], "atoms": ["Ga -0.431 2.461 -2.862", "Ga 2.141 4.296 -2.528", "N 0.183 4.264 -2.434", "Ga 7.394 4.352 -2.556", "N 5.472 4.431 -2.608", "Ga -0.520 8.101 -1.790", "N 2.856 8.189 -1.880", "Sc 4.910 8.089 -1.859", "N 7.903 8.087 -1.822", "Ga 2.149 1.224 -1.545", "N 0.138 1.213 -1.480", "Ga 7.385 1.296 -1.529", "N 5.423 1.323 -1.559", "Ga -0.430 4.984 -0.744", "N 2.813 4.923 -0.833", "Sc 4.906 4.963 -0.700", "N 7.960 4.970 -0.762", "Sc 2.245 6.860 -0.440", "N 0.110 6.820 -0.451", "Ga 7.373 6.798 -0.408", "N 5.338 6.895 -0.250", "Ga 0.251 1.813 0.370", "N 2.299 1.688 0.369", "Sc 5.356 1.838 0.432", "N 7.479 1.931 0.317", "Sc 2.663 3.658 0.801", "N -0.275 3.676 0.758", "Ga 8.091 3.688 0.750", "N 4.760 3.712 0.935", "Ga 0.234 7.445 1.410", "N 2.221 7.486 1.522", "Ga 5.510 7.393 1.607", "N 7.482 7.330 1.439", "Ga 2.908 0.550 1.865", "N -0.339 0.572 1.722", "Sc 8.019 0.582 1.782", "N 4.891 0.494 1.981", "Ga 0.231 4.341 2.561", "N 2.161 4.277 2.716", "Ga 5.502 4.307 2.599", "N 7.474 4.298 2.507", "N -0.370 6.177 2.740", "Ga 8.099 6.144 2.806"]}, "run_times": ["r²SCAN+rVV10 relaxation of the unit cell, with starts or steps proposed by the learned potential PET-MAD, and its Berry phases (4 atoms): 25 s on 8 vCPUs (AMD EPYC).", "r²SCAN+rVV10 relaxations and elastic bands of a clean wall in the DFT code, with starts or steps proposed by the learned potential PET-MAD (108 atoms): 1,706 s on 8 vCPUs (AMD EPYC).", "r²SCAN+rVV10 single points, with a search for lower electronic states (108 atoms): 219 s on 8 vCPUs (AMD EPYC).", "r²SCAN+rVV10 relaxations of the alloy's two single domains, in the DFT code, with starts or steps proposed by the learned potential PET-MAD (216 atoms): 618 s on 16 vCPUs (Intel Xeon).", "r²SCAN+rVV10 relaxations of the alloy with the wall at one place, in the DFT code, with starts or steps proposed by the learned potential PET-MAD, 5 runs (216 atoms): 226 to 534 s each on 16 vCPUs (AMD EPYC, AMD EPYC 9755, Intel Xeon).", "r²SCAN+rVV10 elastic bands of one step of the wall, in the DFT code, with starts or steps proposed by the learned potential PET-MAD, 3 runs (216 atoms): 1,619 to 2,716 s each on 16 vCPUs (AMD EPYC, Intel Xeon).", "r²SCAN+rVV10 single points, with a search for lower electronic states (216 atoms): 5,027 s on 16 vCPUs (AMD EPYC 9755).", "r²SCAN relaxation of the unit cell, with starts or steps proposed by the learned potential PET-MAD, and its Berry phases (4 atoms): 25 s on 8 vCPUs (AMD EPYC).", "r²SCAN single points, with a search for lower electronic states (216 atoms): 4,957 s on 16 vCPUs (Intel Xeon).", "PBEsol relaxation of the unit cell, with starts or steps proposed by the learned potential PET-MAD, and its Berry phases (4 atoms): 22 s on 8 vCPUs (AMD EPYC).", "PBEsol single points, with a search for lower electronic states (216 atoms): 1,064 s on 16 vCPUs (AMD EPYC 9755).", "LDA relaxation of the unit cell, with starts or steps proposed by the learned potential PET-MAD, and its Berry phases (4 atoms): 28 s on 8 vCPUs (AMD EPYC).", "LDA single points, with a search for lower electronic states (216 atoms): 981 s on 16 vCPUs (Intel Xeon).", "HSE06 relaxation of the unit cell, with starts or steps proposed by the learned potential PET-MAD (4 atoms): 28 s on 8 vCPUs (AMD EPYC).", "HSE06 single points, with a search for lower electronic states (216 atoms): 253 s on one H100."]}